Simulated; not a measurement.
{"formula": "Ga2S3", "space_group": "Imm2", "property": "point defect", "of": {"defect": "Mg on Ga's site"}, "method": {"name": "HSE06 supercell at one k-point, with the atoms held where r²SCAN left them after a search in PBEsol, and corrected for its size", "program": "VASP 6.6.1, with our DFT code for the band gap and the permittivities, and pydefect 0.10.1 for the correction", "known_error": "Only two deep acceptors' levels were checked, which were 0.06 and 0.13 eV deeper than measured; it binds localised holes less deeply than our study in r²SCAN, by up to 2 eV in the widest gaps."}, "notes": ["Charges from +1 to −1 were calculated, in a supercell of 50 atoms whose images lie 11.1 Å apart. There, at one mean-value k-point, away from Γ, VASP relaxed nine defect structures with PBEsol, and then, with r²SCAN, the best at each charge that the defect held. A relaxation stops, often at its first step in the second functional, once it is predicted to gain under 4 meV more in the first or 8 meV in the second, and that gain is counted. One that runs out of steps may have up to 50 meV left. The size correction (after Kumagai and Oba) uses a static permittivity of 7.8 to 11.1 by axis.", "This Mg has no valence electron left to give once the defect's charge is −1, so at +1 the further holes are on the host's atoms. Only the nearest neighbours are listed, so longer bonds may be left out.", "The remaining notes are on the crystal's structure and ground state.", "The gap in r²SCAN is typically 20 to 30% too narrow, by our tests."], "caution": "Some of these results are doubtful; see the notes after them.", "structure": {"cell": {"a": 3.677, "b": 11.139, "c": 5.365}, "sites": [["Ga", "4d", 0, 0.1592, 0], ["S", "2a", 0, 0, 0.2434], ["S", "4d", 0, 0.3337, 0.236]], "relaxed_in": "r²SCAN", "starting_structure": "a calculated one from the Alexandria database"}, "values": {"host_band_gap_eV": 2.58, "stable_charges": [1, -1], "further_charges_may_be_stable": true, "transition_levels": [{"charges": "+1/-1", "above_valence_band_eV": 0.6, "below_conduction_band_eV": 1.98}]}, "ground_state": {"method": "r²SCAN", "program": "our DFT code", "energy_above_hull_meV_per_atom": 0, "magnetic_order": "none"}, "notes_on_the_results": {"notes": ["VASP then ran HSE06 on four of the defect's structures and on the perfect cell, with the atoms held. Those are the states that were stable in r²SCAN or might become so, and the hybrid hasn't tested any other charge. The valence-band top is the perfect cell's highest level, moved by r²SCAN's step from its k-point to the true top, and the gap of 2.6 eV is HSE06's by our DFT code.", "As the Fermi level rises through the gap, the defect's charge goes from +1 to −1. (+1/−1) lies 0.60 eV above the valence-band top and 1.98 eV below the conduction-band bottom. It takes more than one electron at once, but there the charge 0 lies 0.03 eV higher, so near that a negative U isn't shown.", "Counting from the valence-band top, the study from r²SCAN's energies, in the same gap, has (+1/0) unsettled at 0.18 eV; (0/−1) at 0.83 eV. That study's energy at a charge of 0 isn't plain r²SCAN's, whose self-interaction tends to spread a carrier. The trapped hole's energy is taken from its orbital, as calculated in the same structure without that carrier.", "At a charge of −1, it has 4 S at 2.34 to 2.45 Å, where Ga had 4 S at 2.20 to 2.32 Å. At a charge of +1, it has 4 S at 2.40 to 2.53 Å, where Ga had 4 S at 2.20 to 2.32 Å, and 2 S atoms have moved 0.7 to 0.9 Å off their sites, and two S have formed a bond of 2.12 Å.", "With self-interaction taken out, the study in r²SCAN traps a hole 0.83 eV from the valence-band top, at a charge of 0. Methods can differ by half an eV or more on such a carrier, even on one structure.", "At a charge of +1 at least one starting structure didn't settle, or rearranged the whole cell, and is left out.", "HSE06 often makes so wide a gap too narrow, by a few tenths of an eV or, in the widest, by over 2 eV, so levels may lie further from one edge or both than is given, and one just inside the true gap may be missed.", "Another form of this crystal is 3 meV per atom lower, so this one may be unstable to a distortion that this supercell can't hold."]}, "run_times": {"this_property": ["Our DFT code, r²SCAN single point (5 atoms, 72 k-points): 5 s on 4 vCPUs (AMD EPYC).", "Our DFT code, HSE06 single point with band energies (5 atoms, 72 k-points, bands at 2 k-points): 21 s on 16 vCPUs (AMD EPYC).", "Our DFT code, r²SCAN single point with band energies (5 atoms, 243 k-points, bands at 4 k-points): 7 s on 4 vCPUs (AMD EPYC).", "Our DFT code, r²SCAN DFPT Γ-point phonons, permittivity and Born charges with their ground state (5 atoms, 128 k-points, further k-points of its own for the field's response): 19 s on 16 vCPUs (AMD EPYC).", "pydefect, finite-size charge corrections, 18 runs: 2 to 3 s each on 4 vCPUs (AMD EPYC), summing to 44 s.", "Its runs, timed or not, include those on the perfect crystal, and the semilocal search for the defect's structures."]}}